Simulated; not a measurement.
{"formula": "BaCa3Si10O6N12", "space_group": "P1", "property": "elastic stiffness", "method": {"name": "r²SCAN, from the stresses under strains of about 1% with the atoms relaxed, at 0 K", "program": "dft", "known_error": "In our tests of r²SCAN on semiconductors and insulators without moments, the bulk modulus was typically 6% from the measured one (167 crystals), and the shear modulus 4%, mostly too high (57)."}, "notes": ["The constants are the independent ones, in Voigt's notation, with x along a and y in the plane of a and b.", "The first three moduli are a polycrystal's, as Hill's means of Reuss's and Voigt's bounds, and they give the sound speeds and the Debye temperature. The hydrostatic bulk modulus is a single crystal's, in the limit of zero pressure. The minimum conductivity is Cahill's estimate of what vibrations alone would carry in the same solid fully disordered, at high temperature, and isn't the crystal's.", "An elastically stable crystal can still have unstable vibrations.", "The remaining notes are on the crystal's structure and ground state.", "The gap in r²SCAN is typically 20 to 30% too narrow, by our tests."], "caution": "Some of these results are doubtful; see the notes after them.", "values": {"bulk_modulus_GPa": 145, "shear_modulus_GPa": 68.3, "young_modulus_GPa": 177, "poisson_ratio": 0.3, "elastically_stable": true, "elastic_constants_GPa": {"C11": 296, "C12": 72.5, "C13": 66.1, "C22": 247, "C23": 100, "C33": 299, "C44": 30.2, "C55": 57.8, "C66": 127, "C14": -12.7, "C15": -14.8, "C16": 9.7, "C24": 12.4, "C25": -4.3, "C26": 8.7, "C34": 3.3, "C35": -7.1, "C36": 5.4, "C45": 17.8, "C46": -3.7, "C56": -1.0}, "density_g_per_cm3": 3.45, "hydrostatic_bulk_modulus_GPa": 143, "bulk_modulus_bounds_GPa": [143, 147], "shear_modulus_bounds_GPa": [53.4, 83.2], "universal_anisotropy_index": 2.8, "bulk_over_shear_modulus": 2.12, "young_moduli_along_x_y_z_GPa": [260, 197, 253], "linear_compressibilities_along_x_y_z_per_TPa": [2.31, 2.66, 2.0], "longitudinal_sound_speed_km_per_s": 8.28, "transverse_sound_speed_km_per_s": 4.45, "mean_sound_speed_km_per_s": 4.97, "debye_temperature_K": 645, "minimum_lattice_thermal_conductivity_W_per_m_K": 1.8}, "structure": {"cell": {"a": 4.841, "b": 7.093, "c": 12.474, "alpha": 73.11, "beta": 84.8, "gamma": 70.55}, "sites": [["Ba", "1a", 0.0068, 0.0006, 0.0006], ["Ca", "1a", 0.242, 0.5839, 0.5282], ["Ca", "1a", 0.5961, 0.9045, 0.5269], ["Ca", "1a", 0.9112, 0.2688, 0.4844], ["Si", "1a", 0.092, 0.6381, 0.2512], ["Si", "1a", 0.0998, 0.9005, 0.7291], ["Si", "1a", 0.2813, 0.316, 0.1203], ["Si", "1a", 0.2917, 0.4474, 0.8629], ["Si", "1a", 0.4733, 0.8647, 0.2696], ["Si", "1a", 0.4804, 0.151, 0.7097], ["Si", "1a", 0.6568, 0.5675, 0.1193], ["Si", "1a", 0.6676, 0.6975, 0.8622], ["Si", "1a", 0.8533, 0.1107, 0.2515], ["Si", "1a", 0.8602, 0.3809, 0.7306], ["O", "1a", 0.091, 0.8928, 0.5996], ["O", "1a", 0.0913, 0.5083, 0.3804], ["O", "1a", 0.4345, 0.7938, 0.4035], ["O", "1a", 0.4343, 0.2217, 0.5737], ["O", "1a", 0.775, 0.1112, 0.3797], ["O", "1a", 0.7777, 0.5247, 0.6017], ["N", "1a", 0.0171, 0.532, 0.1528], ["N", "1a", 0.0267, 0.6979, 0.8271], ["N", "1a", 0.2104, 0.1022, 0.2149], ["N", "1a", 0.2241, 0.3403, 0.7592], ["N", "1a", 0.2614, 0.2997, 0.9897], ["N", "1a", 0.419, 0.6869, 0.2119], ["N", "1a", 0.4397, 0.9093, 0.7579], ["N", "1a", 0.5575, 0.7187, 0.9885], ["N", "1a", 0.6349, 0.481, 0.8286], ["N", "1a", 0.6251, 0.3173, 0.1519], ["N", "1a", 0.8176, 0.8844, 0.2308], ["N", "1a", 0.8315, 0.1348, 0.7405]], "relaxed_in": "r²SCAN", "starting_structure": "a calculated one from the Materials Project"}, "ground_state": {"method": "r²SCAN", "program": "dft", "energy_above_hull_meV_per_atom": 4, "magnetic_order": "none"}, "notes_on_the_results": {"notes": ["The crystal is so anisotropic that its polycrystal's shear modulus, and what follows from that, is only a rough guide."]}, "run_times": {"this_property": ["r²SCAN relaxation in a fixed cell for the elastic constants, 13 runs (32 atoms, 64 k-points): from 25 s (2 steps) to 71 s (6 steps) on 16 vCPUs (AMD EPYC), summing to 12 min."]}}